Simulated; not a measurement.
{"formula": "Ni2MnSn", "space_group": "Fm-3m", "property": "relaxed structure and ground state", "method": {"name": "r²SCAN", "program": "dft", "spin_orbit_shift_from": {"band gap": "r²SCAN+SOC", "formation energy": "r²SCAN+SOC"}, "in_general": "The crystal is relaxed with density functional theory in a plane-wave PAW code, using r²SCAN, a meta-GGA functional, with spin. DFT starts from a learned potential's guess (PET-MAD or PET-OMat) where that lies near the starting structure, and from the starting structure too where the guess goes far. A few collinear magnetic orders are tried wherever a moment survives, and the relaxation keeps the starting symmetry unless such an order lowers it. All this is at 0 K, for perfectly ordered crystals, without zero-point energy, spin–orbit coupling, a Hubbard U or long-range dispersion forces.", "caveats": ["Grey tin, the reference for Sn, really lies about 0.02 eV per atom below white tin, the metal (Mehl et al., arXiv:2010.07168), and r²SCAN makes that 0.13. So a metal's formation energy can be about 0.1 eV too high for each Sn atom, as our fit to measured intermetallics also finds, with a wide scatter. That changes its energy above competing phases only as far as elemental Sn is one of those competing phases.", "In our tests r²SCAN made most magnetic metals' net moments too large, a few by over half. A weak moment can be several times too large, and even a large one may not be real."]}, "notes": ["Grey tin, the reference for Sn, really lies about 0.02 eV per atom below white tin, the metal (Mehl et al., arXiv:2010.07168), and r²SCAN makes that 0.13. So a metal's formation energy can be about 0.1 eV too high for each Sn atom, as our fit to measured intermetallics also finds, with a wide scatter. That changes its energy above competing phases only as far as elemental Sn is one of those competing phases.", "In our tests r²SCAN made most magnetic metals' net moments too large, a few by over half. A weak moment can be several times too large, and even a large one may not be real."], "values": {"volume_Å3_per_atom": 13.63, "density_g_per_cm3": 8.86, "formation_energy_eV_per_atom": -0.241, "cohesive_energy_eV_per_atom": 4.19, "band_gap_eV": 0.0, "formation_energy_with_spin_orbit_eV_per_atom": -0.239, "band_gap_with_spin_orbit_eV": 0.0, "magnetic_order": "ferromagnetic", "net_spin_moment_μB_per_formula_unit": 4.43, "largest_atomic_spin_moment_μB": 3.84}, "structure": {"cell": {"a": 6.019}, "sites": [["Ni", "8c", 0.25, 0.25, 0.25], ["Mn", "4a", 0, 0, 0], ["Sn", "4b", 0.5, 0.5, 0.5]], "relaxed_in": "r²SCAN", "starting_structure": "a measured one from the Crystallography Open Database", "before_relaxation": {"space_group": "Fm-3m", "cell": {"a": 6.06}, "sites": [["Ni", "8c", 0.25, 0.25, 0.25], ["Mn", "4a", 0, 0, 0], ["Sn", "4b", 0.5, 0.5, 0.5]]}}, "measured": ["Measured at an unlisted temperature: a = 6.060 Å (Physica Status Solidi, Sectio A: Applied Research 76, K117, 1983; COD 1537755). The relaxed volume is 2.0% smaller."], "notes_on_the_results": {"notes": ["Relaxed Ni₂MnSn: space group Fm-3m, 4 atoms in the primitive cell, 13.63 Å³ per atom, 8.86 g/cm³", "Neighbours: Ni has 4 Mn at 2.61 Å, 4 Sn at 2.61 Å and 6 Ni at 3.01 Å. Mn has 8 Ni at 2.61 Å and 6 Sn at 3.01 Å. Sn has 8 Ni at 2.61 Å and 6 Mn at 3.01 Å.", "Formation energy: −0.241 eV per atom, from ferromagnetic fcc Ni (space group Fm-3m), antiferromagnetic δ-Mn (space group Im-3m, lower in r²SCAN than its usual form) and grey Sn (space group Fd-3m).", "Magnetism: ferromagnetic, with a net moment of 4.43 μB per formula unit (μ₀M = 0.946 T). The moments within atomic spheres, whose radii are about 0.4 of each atom's shortest bond and so grow with it, are Ni 0.29, Mn 3.84 μB.", "This is the lowest state found from five collinear starts. On the structure relaxed from parallel spins, rougher runs with fewer k-points give the states these energies in meV per Mn, by the share of Mn–Mn pairs that are opposed: parallel, 0; 1/4 at 4.26 Å and half at 6.02 Å, +37; half at 4.26 Å and all at 6.02 Å, +74; 2/3 at 4.26 Å and 1/3 at 6.02 Å, +79. With each relaxed and with the full k-points, the best other state of short period lies 83 meV per Mn higher. An order that turns over less often, as with two layers up and two down, or unevenly, as with one spin in four, lies closer to parallel spins, at +40 meV per Mn with the full k-points, but isn't counted as the best other state. The list leaves out further states, from +103 up.", "Band gap (r²SCAN): none, so it is a metal. The density of states at the Fermi level, averaged over about 0.1 eV, is 0.50 per eV per atom. Its spin polarisation is 22%, in favour of the minority spin.", "In r²SCAN it is a metal with spin–orbit coupling and without it. The coupling raises the density of states at the Fermi level by 0.01 per eV per atom, to 0.51.", "Spin moments in μB with the coupling (and without it, on the same k-mesh), started from the ground state's own along c: Ni 0.31 (0.31), Mn 3.85 (3.85), net 4.46 (4.47) per formula unit. Orbital moments aren't counted.", "In r²SCAN the coupling raises the formation energy by 0.002 eV per atom, to −0.239."]}, "run_times": {"this_calculation": ["r²SCAN single point, 7 runs (spin-polarised): from 3 s (4 atoms, 6×6×6 k-mesh) to 13 s (8 atoms, 864 k-points) on 4 vCPUs (AMD EPYC), summing to 49 s.", "r²SCAN single point (16 atoms, 432 k-points, spin-polarised): 13 s on 16 vCPUs (AMD EPYC).", "r²SCAN relaxation (4 atoms, 9×9×9 k-mesh, spin-polarised, 5 steps): 4 s on 4 vCPUs (AMD EPYC).", "r²SCAN relaxation, 3 runs (spin-polarised): from 7 s (8 atoms, 392 k-points, 5 steps) to 15 s (4 atoms, 16×16×16 k-mesh, 4 steps) on 16 vCPUs, summing to 31 s.", "r²SCAN single point with band energies (4 atoms, 16×16×16 k-mesh, bands at 145 k-points, spin-polarised): 8 s on 4 vCPUs (AMD EPYC).", "r²SCAN single point with density of states (4 atoms, 14×14×14 k-mesh, spin-polarised): 7 s on 4 vCPUs (AMD EPYC).", "r²SCAN+SOC single point with density of states (4 atoms, 14×14×14 k-mesh): 48 s on 16 vCPUs (AMD EPYC).", "Together these used 29 vCPU-minutes."]}}